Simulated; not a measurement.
{"formula": "Ba2Ag4SnBi3", "space_group": "P-4m2", "property": "Mössbauer parameters", "of": {"nucleus": "119Sn"}, "method": {"name": "r²SCAN+rVV10", "program": "dft", "known_error": "In our tests its isomer shifts missed 27 measured ones by 0.12 mm/s on average, and its splittings were typically a quarter off, and too large for tin(II)."}, "notes": ["The parameters are for atoms at rest. Velocities are for the γ ray of 23.87 keV. The splitting has the sign of eQVzz, for the excited level's tabulated quadrupole moment Q of −132 mb (Stone, IAEA, INDC(NDS)-0833, 2021).", "The isomer shift is against CaSnO₃ or SnO₂, from the density at the nucleus by a straight line that is fitted to the measured shifts of 27 sites. How well it ranks similar crystals hasn't been tested.", "Spin–orbit coupling is left out, which can move the gradients at and beside Sn and Bi. In our tests it moved some heavy elements' by next to nothing, and Bi's in Bi₂Se₃ by over half."], "values": {"sites": {"Sn": {"isomer_shift_mm_per_s": 2.41, "quadrupole_splitting_mm_per_s": 1.67, "Vzz_1e21_V_per_m2": -20.2, "asymmetry": 0, "Vzz_axis": "along c"}}}, "structure": {"cell": {"a": 4.856, "c": 11.952}, "sites": [["Ba", "2g", 0, 0.5, 0.2414], ["Ag", "1a", 0, 0, 0], ["Ag", "1b", 0.5, 0.5, 0], ["Ag", "2g", 0, 0.5, 0.6317], ["Sn", "1c", 0.5, 0.5, 0.5], ["Bi", "1d", 0, 0, 0.5], ["Bi", "2g", 0, 0.5, 0.8667]], "relaxed_in": "r²SCAN+rVV10", "starting_structure": "a calculated one from the Alexandria database"}, "ground_state": {"method": "r²SCAN+rVV10", "program": "dft", "energy_above_hull_meV_per_atom": 24, "magnetic_order": "none"}, "notes_on_the_results": {"notes": ["By Löwdin's projections, Sn's valence shell holds 1.64 s and 2.83 p electrons, of which the p orbital along the axis of Vzz holds 1.16 electrons, and the two across it 0.84 each on average. These counts move charge from anions to cations, so they compare only between sites with like neighbours, and to about 0.03 electron. In our tests such counts followed large changes of a gradient, but not always those of about 10%. In a few test crystals an s electron was worth about +3.6 mm/s of shift, and a p electron −0.4."]}, "run_times": {"this_property": ["r²SCAN+rVV10 single point with electric field gradients, 2 runs (10 atoms): 26 s (726 k-points) and 33 s (1,440 k-points) on 16 vCPUs (AMD EPYC).", "r²SCAN+rVV10 single point (10 atoms, 294 k-points): 46 s on 4 vCPUs (AMD EPYC).", "Together these used 19 vCPU-minutes."]}}